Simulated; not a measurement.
{"formula": "CrAsS", "space_group": "Pca2_1", "property": "relaxed structure and formation energy", "method": {"name": "r²SCAN", "program": "dft", "known_error": "On compounds other than oxides and halides in our tests, it missed measured formation enthalpies by 0.06 eV per atom and volumes by 1.6% on average. Its competing phases and elements may have used any of our builds. Put on one zero, their energies agreed within 0.13 meV per atom in nine of ten, but about one magnetic run in fifty ended in another state."}, "notes": ["A learned potential took the relaxation's first steps, and DFT finished it. No distortion of lower symmetry was looked for, except any that an order of spins or orbitals brings, so the crystal may be unstable against one.", "The hull is built from a list of measured and predicted phases of these elements, in the same method. Most of those were relaxed by a learned potential and then loosely by DFT, which in a few left the potential's cell as it was.", "In our tests the cohesive energies of 22 transition metals missed by 0.4 eV per atom on average, and a compound carries its elements' errors in proportion.", "Our list of phases has no other structure of this formula, so none was compared.", "r²SCAN can choose the wrong magnetic order, or give one to a crystal that really has none."], "caution": "Some of these results are doubtful; see the notes after them.", "values": {"formation_energy_eV_per_atom": -0.617, "energy_above_hull_meV_per_atom": 55, "cohesive_energy_eV_per_atom": 3.72, "band_gap_eV": 1.26, "gap_is_direct": false, "least_direct_gap_eV": 1.64, "density_g_per_cm3": 5.02, "volume_Å3_per_atom": 17.53, "magnetic_order": "ferromagnetic", "kind_of_order_is_decided_in_this_method": true, "net_moment_μB_per_formula_unit": 3.0, "dimensions_of_bonding": 3, "is_polar": true, "nearest_neighbours_Å": {"As–S": 2.3, "Cr–S": 2.44}, "neighbours": {"Cr": "3 S (1 at 2.44, 1 at 2.45 and 1 at 2.46 Å) and 3 As (2 at 2.53 and 1 at 2.54 Å) [CrS₃As₃ octahedron, angles 84 to 96°]", "As": "1 S at 2.30 Å and 3 Cr (2 at 2.53 and 1 at 2.54 Å)", "S": "1 As at 2.30 Å and 3 Cr (1 at 2.44, 1 at 2.45 and 1 at 2.46 Å)"}, "lowest_mixture_of_other_formulas": [{"formula": "Cr2S3", "space_group": "R-3", "share_of_atoms": 0.556, "formation_energy_eV_per_atom": -1.044, "structure_is_from": "the Materials Project"}, {"formula": "CrAs2", "space_group": "Pnnm", "share_of_atoms": 0.333, "formation_energy_eV_per_atom": -0.276, "structure_is_by_analogy": true}, {"formula": "As", "share_of_atoms": 0.111}], "energy_above_that_mixture_meV_per_atom": 55}, "structure": {"cell": {"a": 5.943, "b": 5.96, "c": 5.939}, "sites": [["Cr", "4a", 0.0067, 0.2388, 0], ["As", "4a", 0.1146, 0.6366, 0.111], ["S", "4a", 0.1088, 0.1387, 0.3884]], "relaxed_in": "r²SCAN", "before_relaxation": {"source": "a guess, made by putting other elements into a known structure and scaling its cell", "space_group": "Pca2_1", "cell": {"a": 5.945, "b": 5.951, "c": 5.943}, "sites": [["Cr", "4a", 0.005, 0.2409, 0], ["As", "4a", 0.1188, 0.6307, 0.1167], ["S", "4a", 0.1173, 0.1313, 0.38]]}}, "notes_on_the_results": {"notes": ["Through its 3 S, Cr shares corners with 6 Cr (Cr–S–Cr 114 to 115°). That count leaves out As.", "The formation energy is relative to antiferromagnetic bcc Cr, black As (not its usual form) and orthorhombic S₈.", "The band gap runs from the top of the valence bands at a point near k = (0.36, 0.34, 0) in the minority spin to the bottom of the conduction bands at a point near k = (0.43, 0.47, 0.43) in the other. The least direct gap within one spin lies at a point near k = (0.36, 0.34, 0). Here k is in the reciprocal axes of the conventional cell.", "Without a U, the gap in r²SCAN of a compound with moments on an open d shell can be several times too narrow."]}, "run_times": {"relaxation_and_ground_state": ["The learned potential PET-OMat, first guess at the structure, which DFT may not use (12 atoms): 11 s on 4 vCPUs (AMD EPYC).", "r²SCAN single point, 19 runs: from 9 s (12 atoms, 54 k-points, light settings) to 27 s (24 atoms, 24 k-points, spin-polarised, light settings) on 4 vCPUs (AMD EPYC), summing to 6.2 min.", "r²SCAN single point, 4 runs (spin-polarised): from 10 s (12 atoms, 200 k-points) to 56 s (24 atoms, 5×5×5 k-mesh) on 16 vCPUs (AMD EPYC), summing to 89 s.", "r²SCAN relaxation, 2 runs (spin-polarised): 12 s (12 atoms, 54 k-points, 6 steps) and 40 s (24 atoms, 4×4×4 k-mesh, 5 steps) on 16 vCPUs (AMD EPYC).", "r²SCAN single point with band energies, 4 runs (12 atoms, 200 k-points, spin-polarised): from 15 s (bands at 15 k-points) to 34 s (bands at 90 k-points) on 16 vCPUs (AMD EPYC), summing to 97 s.", "Together these used 89 vCPU-minutes."]}}